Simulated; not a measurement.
{"formula": "Zn(N3)2", "space_group": "C2", "property": "surface energy and band edges", "of": {"face": "(1 1 0)", "terminations": ["N, with N at 0.46 Å and Zn at 0.65 Å beneath it as cut", "N, with 2 N at 0.26 Å beneath it as cut"]}, "method": {"name": "r²SCAN on a slab", "program": "dft"}, "notes": ["The cut breaks 2.5 Zn–N (1.97 Å) bonds per nm², for the two new faces together.", "The slab's two sides differ, so its energy and stress are their means, and any pair of numbers is in the order of the terminations.", "The slab is bare and stoichiometric. A learned potential (PET-OMat) chose its cut.", "The remaining notes are on the crystal's structure and ground state.", "r²SCAN makes azides too stable beside N₂. So an azide can seem stable though the real one would release energy by giving off N₂.", "The gap in r²SCAN is typically 20 to 30% too narrow, by our tests."], "caution": "Some of these results are doubtful; see the notes after them.", "structure": {"cell": {"a": 10.97, "b": 5.635, "c": 7.185, "beta": 117.37}, "sites": [["Zn", "4c", 0.1412, 0, 0.931], ["N", "2a", 0, 0.4399, 0], ["N", "2a", 0, 0.641, 0], ["N", "2a", 0, 0.8579, 0], ["N", "2b", 0, 0.1806, 0.5], ["N", "4c", 0.0848, 0.1899, 0.6738], ["N", "4c", 0.1555, 0.6727, 0.4965], ["N", "4c", 0.1875, 0.6871, 0.6706], ["N", "4c", 0.2191, 0.7072, 0.856]], "relaxed_in": "r²SCAN", "starting_structure": "a calculated one from the Materials Cloud three-dimensional crystals database, as copied in the data set Massive Atomic Diversity", "slab": {"atoms": 70, "thickness_A": 24.4, "surface_cell": {"a": 6.17, "b": 7.19, "gamma": 114.1}}}, "values": {"mean_surface_energy_J_per_m2": null, "ionisation_energy_eV": null, "electron_affinity_eV": null}, "ground_state": {"method": "r²SCAN", "program": "dft", "energy_above_hull_meV_per_atom": 415, "magnetic_order": "none"}, "notes_on_the_results": {"notes": ["As cut, the slab has an electric field inside, from a polar cut or from charge that passes between its sides, and it wasn't relaxed. Another termination of this face needn't have one. Such a field tilts a slab's levels, and makes its energy depend on its thickness. So its figures are unreliable, and none is given as a value."], "on_the_method": {"known_error": "None applies, since it gives no value."}}, "run_times": {"this_property": ["The learned potential PET-OMat, first guess at the structure, which DFT may not use (14 atoms): 9 s on 4 vCPUs (AMD EPYC).", "The learned potential PET-OMat, screening and relaxations of candidate slabs, 4 runs (at most 128 atoms): from 3.4 min (1 face) to 19 min (12 faces) on 16 vCPUs (AMD EPYC), summing to 34 min.", "r²SCAN single point, 15 runs: from 10 s (56 atoms, 8 k-points, cell with vacuum) to 2.8 min (70 atoms, 72 k-points, cell with vacuum) on 16 vCPUs (AMD EPYC), summing to 12 min.", "r²SCAN single point, 11 runs: from 11 s (28 atoms, 30 k-points) to 2.2 min (14 atoms, 1,008 k-points) on 4 vCPUs, summing to 6.6 min.", "r²SCAN relaxation in a fixed cell, 2 runs (cell with vacuum): 85 s (42 atoms, 9 k-points, 15 steps) and 94 s (56 atoms, 6 k-points, 11 steps) on 4 vCPUs.", "r²SCAN relaxation in a fixed cell, 4 runs (cell with vacuum): from 39 s (70 atoms, 9 k-points, 9 steps) to 50 s (84 atoms, 6 k-points, 7 steps) on 16 vCPUs (AMD EPYC), summing to 3.1 min.", "r²SCAN single point with band energies, 3 runs (cell with vacuum): from 50 s (84 atoms, 6 k-points, bands at 17 k-points) to 83 s (84 atoms, 8 k-points, bands at 18 k-points) on 16 vCPUs (AMD EPYC), summing to 3.1 min.", "r²SCAN single point with band energies, 2 runs (14 atoms, bands at 1 k-point): 7 s (30 k-points) and 7 s (36 k-points) on 4 vCPUs (AMD EPYC).", "HSE06 single point with band energies (14 atoms, 30 k-points, bands at 2 k-points): 15 s on 16 vCPUs (AMD EPYC).", "HSE06 single point, 3 runs (cell with vacuum): from 56 s (42 atoms, 6 k-points) to 58 s (56 atoms, 3 k-points) on 16 vCPUs (AMD EPYC), summing to 2.9 min.", "Together these used 15 vCPU-hours.", "These runs were for 8 cuts of its faces together."]}}